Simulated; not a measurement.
{"formula": "YNiGa4", "space_group": "Cmcm", "property": "electric field gradients and quadrupole couplings", "method": {"name": "r²SCAN", "program": "our DFT code", "known_error": "In our tests on 74 crystals, 83 quadrupole couplings of various elements lay typically 10% from the measured ones, and within 25% four times in five, though small ones can be far off."}, "notes": ["The gradients are for atoms at rest. Vzz is the tensor's principal value of largest size. A coupling is the size of eQVzz/h, for the isotope's tabulated quadrupole moment Q (Stone, IAEA, INDC(NDS)-0833, 2021). A site's number counts its element's sites in the structure's order.", "The gradient at Ni is less sure than the known error says. In our repeats of gradients over 0.3 × 10²¹ V/m² that passed our other checks, our DFT code's and VASP's sizes differed by over a quarter at 17 of 48 sites of Ni and 12 of 44 of Ir, against 4% of all others."], "caution": "Some of these results are doubtful; see the notes after them.", "structure": {"cell": {"a": 4.06, "b": 15.186, "c": 6.542}, "sites": [["Y", "4c", 0, 0.3816, 0.25], ["Ni", "4c", 0, 0.7243, 0.25], ["Ga", "4a", 0, 0, 0], ["Ga", "4c", 0, 0.5718, 0.25], ["Ga", "8f", 0, 0.1865, 0.0523]], "relaxed_in": "r²SCAN", "starting_structure": "a calculated one from the Materials Project"}, "values": {"sites": {"Y": {"Vzz_1e21_V_per_m2": 4.67, "asymmetry": 0.12}, "Ni": {"Vzz_1e21_V_per_m2": -1.7, "asymmetry": 0.26, "isotope": "61Ni", "quadrupole_coupling_size_MHz": 6.67, "highest_NQR_line_MHz": 3.37}, "Ga1": {"Vzz_1e21_V_per_m2": 5.06, "asymmetry": 0.88, "Vzz_axis": "at 47° to its shortest bond (to Ga)", "isotope": "69Ga", "quadrupole_coupling_size_MHz": 20.9, "highest_NQR_line_MHz": 11.7}, "Ga2": {"Vzz_1e21_V_per_m2": -10.7, "asymmetry": 0.17, "Vzz_axis": "along b (towards a neighbouring Ni)", "isotope": "69Ga", "quadrupole_coupling_size_MHz": 44.3, "highest_NQR_line_MHz": 22.2}, "Ga3": {"Vzz_1e21_V_per_m2": 6.53, "asymmetry": 0.68, "Vzz_axis": "at 50° to its shortest bond (to Ni)", "isotope": "69Ga", "quadrupole_coupling_size_MHz": 27.0, "highest_NQR_line_MHz": 14.5}}}, "ground_state": {"method": "r²SCAN", "program": "our DFT code", "energy_above_hull_meV_per_atom": 8, "magnetic_order": "none"}, "notes_on_the_results": {"notes": ["By Löwdin's projections, Ga1's p orbital along the axis of Vzz holds 0.60 electrons, and the two across it 0.73 each on average; Ga2's p orbital along the axis of Vzz holds 0.83 electrons, and the two across it 0.63 each on average; Ga3's p orbital along the axis of Vzz holds 0.68 electrons, and the two across it 0.81 each on average. These counts move charge from anions to cations, so they compare only between sites with like neighbours, and to about 0.03 electron. In our tests an imbalance of under 0.2 electron followed the gradient poorly.", "At Y and Ni, a coarser mesh of k-points may change the gradient by up to a quarter, or by 0.04 × 10²¹ V/m² where it is small.", "Where the asymmetry is near 1, Vzz's sign and axis say little."]}, "run_times": {"this_property": ["Our DFT code, r²SCAN single point with electric field gradients, 2 runs (12 atoms): 10 s (480 k-points) and 13 s (1,080 k-points) on 16 vCPUs (AMD EPYC).", "Our DFT code, r²SCAN single point (12 atoms, 480 k-points): 14 s on 16 vCPUs (AMD EPYC).", "Together these used 9.9 vCPU-minutes."]}}